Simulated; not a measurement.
{"series": "Ions by the loss of C2F5 from straight perfluoroalkanes, in the gas", "what_changes": "the number of carbons", "about": "These values are gathered from the members' own records, and the series may have further members that aren't given here. A pair of members is compared in the methods that have both. The methods disagree on it if two put it in opposite orders, each by more than any stated margin, and it's otherwise too close to tell if one is within that margin. Signs are counted likewise. A percentage is null where the mean size is within the margin. Agreement between methods doesn't show that they're right.", "quantities": [{"quantity": "the threshold at 0 K of dissociative ionisation, in eV", "methods_and_checks": ["A threshold is the least energy that an electron has to bring for the parts at rest, with no barrier or resonance calculated, and a negative one means that the step gives out energy. Single points in PySCF, in a triple-zeta basis with diffuse functions (quadruple zeta for CCSD(T)), on ωB97X-D3(BJ) structures, with a shared spin–orbit shift and, unless the value is vertical, zero-point energy. A member may never have been made. Each ion has the lowest form that any start reached. Other isomers weren't searched for, and may lie lower. The check that follows covers only the members that are marked as within it. On 16 measured thresholds of dissociative ionisation (of halomethanes, three hydrides and three carbonyls), ωB97M-V is off by a mean of 0.25 eV (2.1%), which passes the limit of 3% that was set beforehand, as do its trends."], "members": [{"member": "e⁻ + C4F10 → C2F5⁺ + C2F5 + 2 e⁻", "note": "It's within the check.", "ωB97M-V": 12.91, "PBE0-D3(BJ)": 12.72, "r²SCAN-D4": 12.68, "B2GP-PLYP-D3(BJ)": 12.88}, {"member": "e⁻ + C5F12 → n-C3F7⁺ + C2F5 + 2 e⁻", "note": "It's within the check.", "ωB97M-V": 12.75, "PBE0-D3(BJ)": 12.53, "r²SCAN-D4": 12.5, "B2GP-PLYP-D3(BJ)": 12.71}, {"member": "e⁻ + C6F14 → n-C4F9⁺ + C2F5 + 2 e⁻", "note": "It's within the check.", "ωB97M-V": 12.57, "PBE0-D3(BJ)": 12.34, "r²SCAN-D4": 12.27, "B2GP-PLYP-D3(BJ)": 12.54}], "agreement": {"margin": 0.05, "all methods": {"on_each_member's_sign": {"agree": 3, "disagree": 0}, "on_each_pair's_order": {"agree": 3, "disagree": 0}}, "PBE0-D3(BJ) against ωB97M-V": {"on_each_member's_sign": {"agree": 3, "disagree": 0}, "on_each_pair's_order": {"agree": 3, "disagree": 0}, "mean_difference": -0.213, "mean_absolute_difference_as_percent_of_the_mean_size": 1.7, "mean_absolute_difference_in_changes_between_members_as_percent_of_their_mean_size": 11.8}, "r²SCAN-D4 against ωB97M-V": {"on_each_member's_sign": {"agree": 3, "disagree": 0}, "on_each_pair's_order": {"agree": 3, "disagree": 0}, "mean_difference": -0.26, "mean_absolute_difference_as_percent_of_the_mean_size": 2.0, "mean_absolute_difference_in_changes_between_members_as_percent_of_their_mean_size": 20.6}, "B2GP-PLYP-D3(BJ) against ωB97M-V": {"on_each_member's_sign": {"agree": 3, "disagree": 0}, "on_each_pair's_order": {"agree": 3, "disagree": 0}, "mean_difference": -0.0333, "mean_absolute_difference_as_percent_of_the_mean_size": 0.3, "mean_absolute_difference_in_changes_between_members_as_percent_of_their_mean_size": 2.9}}}, {"quantity": "the threshold at 0 K of dissociative attachment, with the electron on what remains, in eV", "methods_and_checks": ["A threshold is the least energy that an electron has to bring for the parts at rest, with no barrier or resonance calculated, and a negative one means that the step gives out energy. Single points in PySCF, in a triple-zeta basis with diffuse functions (quadruple zeta for CCSD(T)), on ωB97X-D3(BJ) structures, with a shared spin–orbit shift and, unless the value is vertical, zero-point energy. A member may never have been made. Each ion has the lowest form that any start reached. Other isomers weren't searched for, and may lie lower. Thresholds of attachment aren't checked against measurements."], "members": [{"member": "e⁻ + C4F10 → C2F5⁻ + C2F5", "ωB97M-V": 1.83, "PBE0-D3(BJ)": 1.8, "r²SCAN-D4": 1.75, "B2GP-PLYP-D3(BJ)": 1.79}, {"member": "e⁻ + C5F12 → n-C3F7⁻ + C2F5", "ωB97M-V": 1.67, "PBE0-D3(BJ)": 1.62, "r²SCAN-D4": 1.58, "B2GP-PLYP-D3(BJ)": 1.62}, {"member": "e⁻ + C6F14 → n-C4F9⁻ + C2F5", "ωB97M-V": 1.57, "PBE0-D3(BJ)": 1.52, "r²SCAN-D4": 1.47, "B2GP-PLYP-D3(BJ)": 1.53}], "agreement": {"margin": 0.05, "all methods": {"on_each_member's_sign": {"agree": 3, "disagree": 0}, "on_each_pair's_order": {"agree": 3, "disagree": 0}}, "PBE0-D3(BJ) against ωB97M-V": {"on_each_member's_sign": {"agree": 3, "disagree": 0}, "on_each_pair's_order": {"agree": 3, "disagree": 0}, "mean_difference": -0.0433, "mean_absolute_difference_as_percent_of_the_mean_size": 2.6, "mean_absolute_difference_in_changes_between_members_as_percent_of_their_mean_size": 7.7}, "r²SCAN-D4 against ωB97M-V": {"on_each_member's_sign": {"agree": 3, "disagree": 0}, "on_each_pair's_order": {"agree": 3, "disagree": 0}, "mean_difference": -0.09, "mean_absolute_difference_as_percent_of_the_mean_size": 5.3, "mean_absolute_difference_in_changes_between_members_as_percent_of_their_mean_size": 7.7}, "B2GP-PLYP-D3(BJ) against ωB97M-V": {"on_each_member's_sign": {"agree": 3, "disagree": 0}, "on_each_pair's_order": {"agree": 3, "disagree": 0}, "mean_difference": -0.0433, "mean_absolute_difference_as_percent_of_the_mean_size": 2.6, "mean_absolute_difference_in_changes_between_members_as_percent_of_their_mean_size": 3.8}}}, {"quantity": "the threshold at 0 K of dissociative attachment, with the electron on what is lost, in eV", "methods_and_checks": ["A threshold is the least energy that an electron has to bring for the parts at rest, with no barrier or resonance calculated, and a negative one means that the step gives out energy. Single points in PySCF, in a triple-zeta basis with diffuse functions (quadruple zeta for CCSD(T)), on ωB97X-D3(BJ) structures, with a shared spin–orbit shift and, unless the value is vertical, zero-point energy. A member may never have been made. Each ion has the lowest form that any start reached. Other isomers weren't searched for, and may lie lower. Thresholds of attachment aren't checked against measurements."], "members": [{"member": "e⁻ + C5F12 → n-C3F7 + C2F5⁻", "ωB97M-V": 1.77, "PBE0-D3(BJ)": 1.72, "r²SCAN-D4": 1.68, "B2GP-PLYP-D3(BJ)": 1.72}, {"member": "e⁻ + C6F14 → n-C4F9 + C2F5⁻", "ωB97M-V": 1.78, "PBE0-D3(BJ)": 1.73, "r²SCAN-D4": 1.69, "B2GP-PLYP-D3(BJ)": 1.74}], "agreement": {"margin": 0.05, "all methods": {"on_each_member's_sign": {"agree": 2, "disagree": 0}, "on_each_pair's_order": {"agree": 0, "disagree": 0, "too_close_to_tell": 1}}, "PBE0-D3(BJ) against ωB97M-V": {"on_each_member's_sign": {"agree": 2, "disagree": 0}, "on_each_pair's_order": {"agree": 0, "disagree": 0, "too_close_to_tell": 1}, "mean_difference": -0.05, "mean_absolute_difference_as_percent_of_the_mean_size": 2.8, "mean_absolute_difference_in_changes_between_members_as_percent_of_their_mean_size": null}, "r²SCAN-D4 against ωB97M-V": {"on_each_member's_sign": {"agree": 2, "disagree": 0}, "on_each_pair's_order": {"agree": 0, "disagree": 0, "too_close_to_tell": 1}, "mean_difference": -0.09, "mean_absolute_difference_as_percent_of_the_mean_size": 5.1, "mean_absolute_difference_in_changes_between_members_as_percent_of_their_mean_size": null}, "B2GP-PLYP-D3(BJ) against ωB97M-V": {"on_each_member's_sign": {"agree": 2, "disagree": 0}, "on_each_pair's_order": {"agree": 0, "disagree": 0, "too_close_to_tell": 1}, "mean_difference": -0.045, "mean_absolute_difference_as_percent_of_the_mean_size": 2.5, "mean_absolute_difference_in_changes_between_members_as_percent_of_their_mean_size": null}}}]}